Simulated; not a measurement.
{"material": "amorphous Al₂Hf₂O₇ on AlGaAs₂", "family": "amorphous insulators on silicon, germanium and other cubic channels", "design": {"channel": "AlGaAs2", "host": "Hf", "guest": "Al", "share": 0.5, "nitrogen": 0}, "what": "one periodic stack of amorphous Al₂Hf₂O₇ and AlGaAs₂(001), with two interfaces", "formula": "Al50Ga24Hf26As40O103", "method": "A stack is periodic, with two abrupt interfaces on AlGaAs₂(001), and has no native oxide, interlayer, hydrogen or fixed charge. Both of the channel's faces end in Al and Ga. The insulator has just enough extra anions to take the electrons of the faces' cut bonds. The channel is an unstrained, ordered cell of eight atoms, and not a random alloy. The insulator was melted and quenched between the faces by the learned potential PET-MAD, with every mass set to 25 u, under restraints that keep the channel whole, its back bonds free of anions, the anions apart and the film unpolarised. Then r²SCAN relaxed it for up to about eight steps at one k-point, with the channel's inner planes held, and lined up the two sides by the potentials at their atoms. The insulator's edges are medians over 6 cells of the glass alone, which PET-MAD quenched and r²SCAN relaxed. They are from PBE0 with 1/ε∞ of exact exchange, in one snapshot of PET-MAD's zero-point and 300 K vibrations. The channel's edges are HSE06's at r²SCAN's lattice, with the valence edge raised as spin–orbit coupling raises r²SCAN's. The code is our DFT code, but for the channel's lattice and spin–orbit shift and the glass's ε∞, which are VASP's.", "check_against_measurements": {"summary": "This method failed its check, against internal photoemission from one group on 12 channels and photoemission from seven groups on silicon. Between channels, a change in the insulator's conduction edge over the channel's valence edge was 0.68 eV off (root mean square), where 0.5 was allowed and predicting no change gives 0.70. A change of insulator was 0.69 eV off for electrons, against 0.64, and 0.87 for holes, against 0.92. Without silica, both were about twice as far off as predicting no change. Against internal photoemission, the conduction edges of insulators other than silica lay 0.5 eV too low on silicon, on average, and 0.5 eV too high on germanium. Barriers for holes were 0.7 eV too high on average, and Al₂O₃'s and HfO₂'s on silicon 0.9 to 2.3 eV too high. Nine of the alloy channels weren't compared, SiGe among them. The channel's gap, which the barrier for electrons subtracts, is unchecked, as are the density, the permittivity and the bonds.", "properties": {}}, "caveats": ["The potential feels no long-range field, and it sets where the ions near the interface end up, and so the interface's dipole. Melting eight pairs again in r²SCAN moved their mean barriers by up to 0.7 eV, and the standard errors leave that out.", "A stack has a gap if r²SCAN gives it over 0.3 eV at its one k-point. The others are averaged in, and the mean is unsound if they are the majority.", "By our own rule, a cell is partly crystallised if its cations' strongest Bragg peak is over half a perfect crystal's. Glassy ones have 0.15 to 0.4 of it, and some lie between.", "The hybrid's gaps of these glasses can miss those of real films by about 2 eV either way. Silica's is 9.9 eV against a measured 8.9 (Afanas'ev and Stesmans, 2000)."], "this_stack": {"electron_barrier_ev": 1.713, "hole_barrier_ev": 3.194, "r2scan_gap_at_one_k_point_ev": 2.009}, "mean_of_all_stacks": {"electron_barrier_ev": 1.579, "hole_barrier_ev": 3.327, "percent_with_a_gap": 100.0}, "partly_crystallised": false, "strongest_bragg_peak_of_the_cations": 0.226, "mean_atom_of_the_channel_faces": {"bonds_to_insulator_anions": 2.0, "bonds_to_insulator_cations": 0.25, "bonds_along_the_face": 0.0, "share_with_under_four_bonds": 0.0}, "largest_force_left_ev_angstrom": 0.058, "quench_ps": 13.8, "structure_from_learned_potential": {"lattice_angstrom": [[11.347, 0.0, 0.0], [0.0, 11.347, 0.0], [0.0, 0.0, 31.26]], "sites_fractional": [["Al", 0.0227, 0.026, 0.4591], ["Ga", 0.2272, 0.2357, 0.4526], ["Al", 0.9606, 0.497, 0.4759], ["Ga", 0.2694, 0.7591, 0.4448], ["Al", 0.4957, 0.9769, 0.4376], ["Ga", 0.7735, 0.2689, 0.4469], ["Al", 0.5239, 0.5009, 0.4584], ["Ga", 0.7299, 0.7348, 0.4585], ["As", 0.1129, 0.3889, 0.4174], ["As", 0.3763, 0.1331, 0.4073], ["As", 0.12, 0.8787, 0.4105], ["As", 0.382, 0.608, 0.4091], ["As", 0.6304, 0.3802, 0.4064], ["As", 0.8892, 0.1271, 0.4075], ["As", 0.6429, 0.8661, 0.4025], ["As", 0.8781, 0.6235, 0.4166], ["Al", 0.0072, 0.2592, 0.3642], ["Ga", 0.2492, 0.0006, 0.3633], ["Al", 0.9981, 0.7496, 0.3659], ["Ga", 0.2455, 0.4946, 0.3655], ["Al", 0.5026, 0.2544, 0.3625], ["Ga", 0.7604, 0.0061, 0.362], ["Al", 0.4993, 0.7439, 0.363], ["Ga", 0.7559, 0.5065, 0.3638], ["As", 0.1246, 0.125, 0.3176], ["As", 0.3754, 0.375, 0.3176], ["As", 0.1246, 0.625, 0.3176], ["As", 0.3754, 0.875, 0.3176], ["As", 0.6246, 0.125, 0.3176], ["As", 0.8754, 0.375, 0.3176], ["As", 0.6246, 0.625, 0.3176], ["As", 0.8754, 0.875, 0.3176], ["Al", 0.0, 0.0, 0.2723], ["Ga", 0.25, 0.25, 0.2723], ["Al", 0.0, 0.5, 0.2723], ["Ga", 0.25, 0.75, 0.2723], ["Al", 0.5, 0.0, 0.2723], ["Ga", 0.75, 0.25, 0.2723], ["Al", 0.5, 0.5, 0.2723], ["Ga", 0.75, 0.75, 0.2723], ["As", 0.1246, 0.375, 0.2269], ["As", 0.3754, 0.125, 0.2269], ["As", 0.1246, 0.875, 0.2269], ["As", 0.3754, 0.625, 0.2269], ["As", 0.6246, 0.375, 0.2269], ["As", 0.8754, 0.125, 0.2269], ["As", 0.6246, 0.875, 0.2269], ["As", 0.8754, 0.625, 0.2269], ["Al", 0.0, 0.25, 0.1815], ["Ga", 0.25, 0.0, 0.1815], ["Al", 0.0, 0.75, 0.1815], ["Ga", 0.25, 0.5, 0.1815], ["Al", 0.5, 0.25, 0.1815], ["Ga", 0.75, 0.0, 0.1815], ["Al", 0.5, 0.75, 0.1815], ["Ga", 0.75, 0.5, 0.1815], ["As", 0.1246, 0.125, 0.1361], ["As", 0.3754, 0.375, 0.1361], ["As", 0.1246, 0.625, 0.1361], ["As", 0.3754, 0.875, 0.1361], ["As", 0.6246, 0.125, 0.1361], ["As", 0.8754, 0.375, 0.1361], ["As", 0.6246, 0.625, 0.1361], ["As", 0.8754, 0.875, 0.1361], ["Al", 0.0013, 0.0043, 0.0914], ["Ga", 0.2466, 0.2561, 0.0871], ["Al", 0.0038, 0.4951, 0.0896], ["Ga", 0.2432, 0.7587, 0.0925], ["Al", 0.5018, 0.0019, 0.0913], ["Ga", 0.747, 0.2508, 0.0903], ["Al", 0.4995, 0.4973, 0.0885], ["Ga", 0.7428, 0.751, 0.0915], ["As", 0.1256, 0.3864, 0.0367], ["As", 0.3834, 0.129, 0.0458], ["As", 0.1278, 0.8885, 0.045], ["As", 0.3653, 0.633, 0.0497], ["As", 0.6239, 0.3676, 0.0412], ["As", 0.8796, 0.1306, 0.0467], ["As", 0.62, 0.8747, 0.0451], ["As", 0.8688, 0.6207, 0.0487], ["Al", 0.9855, 0.2593, 0.9949], ["Ga", 0.2903, 0.9851, 0.9991], ["Al", 0.986, 0.7593, 0.0095], ["Ga", 0.2167, 0.5731, 0.997], ["Al", 0.4864, 0.2544, 0.9924], ["Ga", 0.7801, 0.9746, 0.0076], ["Al", 0.4701, 0.7637, 0.0022], ["Ga", 0.7713, 0.4793, 0.0011], ["O", 0.2974, 0.9903, 0.5209], ["O", 0.4952, 0.5323, 0.7052], ["O", 0.2404, 0.5141, 0.5675], ["O", 0.6535, 0.3956, 0.6573], ["Al", 0.5689, 0.8862, 0.8779], ["Hf", 0.9758, 0.3711, 0.8276], ["O", 0.0343, 0.5582, 0.6217], ["O", 0.1914, 0.8797, 0.7222], ["O", 0.1131, 0.0385, 0.8025], ["O", 0.4108, 0.9917, 0.701], ["O", 0.1464, 0.6504, 0.8855], ["O", 0.5163, 0.5362, 0.7981], ["Al", 0.3532, 0.4531, 0.9317], ["O", 0.4074, 0.3701, 0.9737], ["O", 0.2428, 0.8231, 0.8486], ["O", 0.5525, 0.981, 0.4906], ["O", 0.0288, 0.04, 0.6497], ["O", 0.2926, 0.5284, 0.8165], ["Hf", 0.543, 0.102, 0.7023], ["O", 0.4995, 0.1577, 0.5426], ["O", 0.3294, 0.4434, 0.6526], ["Al", 0.2493, 0.2127, 0.9167], ["O", 0.954, 0.9209, 0.5832], ["O", 0.7131, 0.61, 0.8585], ["Hf", 0.2268, 0.8988, 0.7877], ["O", 0.0175, 0.7972, 0.665], ["Al", 0.9698, 0.0493, 0.5505], ["O", 0.6765, 0.478, 0.5557], ["O", 0.6784, 0.2562, 0.5898], ["O", 0.7487, 0.0065, 0.9511], ["Al", 0.221, 0.4068, 0.7905], ["Hf", 0.5755, 0.4103, 0.6011], ["O", 0.9467, 0.9538, 0.7294], ["O", 0.9309, 0.9546, 0.9002], ["Hf", 0.2531, 0.1556, 0.8259], ["O", 0.285, 0.2503, 0.51], ["Hf", 0.909, 0.6455, 0.6611], ["Hf", 0.735, 0.2595, 0.785], ["O", 0.5147, 0.5717, 0.616], ["O", 0.4542, 0.9184, 0.581], ["O", 0.7454, 0.2486, 0.9139], ["O", 0.5367, 0.095, 0.634], ["Hf", 0.413, 0.8746, 0.5161], ["O", 0.797, 0.9968, 0.8062], ["Al", 0.6882, 0.1112, 0.6169], ["O", 0.3986, 0.8632, 0.4503], ["Hf", 0.4706, 0.4038, 0.8362], ["Al", 0.0608, 0.7177, 0.9243], ["O", 0.1493, 0.3122, 0.6123], ["O", 0.3438, 0.7199, 0.6209], ["O", 0.2826, 0.4327, 0.7387], ["Al", 0.443, 0.0707, 0.9119], ["Al", 0.4926, 0.7781, 0.6064], ["O", 0.1108, 0.7496, 0.5812], ["Hf", 0.264, 0.6786, 0.5641], ["O", 0.079, 0.6647, 0.9778], ["O", 0.7424, 0.7706, 0.5188], ["O", 0.5463, 0.6755, 0.9674], ["O", 0.947, 0.6425, 0.8315], ["Hf", 0.0733, 0.0208, 0.921], ["Al", 0.6726, 0.1208, 0.9249], ["O", 0.7517, 0.698, 0.6789], ["O", 0.4799, 0.4033, 0.4966], ["O", 0.8853, 0.1719, 0.5612], ["Al", 0.2766, 0.3984, 0.6012], ["Al", 0.4246, 0.2918, 0.5276], ["O", 0.2752, 0.7474, 0.5051], ["O", 0.7303, 0.5069, 0.9412], ["O", 0.3035, 0.5988, 0.9452], ["O", 0.4787, 0.4803, 0.8956], ["O", 0.8669, 0.167, 0.7405], ["O", 0.6105, 0.6194, 0.4793], ["Hf", 0.1474, 0.66, 0.8214], ["O", 0.7115, 0.1678, 0.6749], ["O", 0.738, 0.6902, 0.7709], ["O", 0.1315, 0.1213, 0.479], ["O", 0.6911, 0.0205, 0.5647], ["O", 0.6451, 0.7654, 0.5946], ["O", 0.9029, 0.4475, 0.883], ["Al", 0.0393, 0.8205, 0.7242], ["O", 0.7057, 0.2035, 0.4964], ["Hf", 0.7853, 0.8675, 0.5813], ["Hf", 0.8883, 0.6012, 0.7743], ["O", 0.9395, 0.9855, 0.5016], ["O", 0.5099, 0.7284, 0.7567], ["Hf", 0.991, 0.3859, 0.6274], ["Al", 0.0696, 0.8798, 0.6203], ["O", 0.4955, 0.7189, 0.8715], ["Al", 0.3216, 0.3359, 0.6962], ["Al", 0.8131, 0.3778, 0.9237], ["Al", 0.6583, 0.9826, 0.7839], ["O", 0.9985, 0.5806, 0.5198], ["O", 0.9073, 0.7133, 0.9141], ["O", 0.9015, 0.4125, 0.5774], ["O", 0.2393, 0.3628, 0.9128], ["Al", 0.7842, 0.3264, 0.6815], ["O", 0.7012, 0.3546, 0.7319], ["O", 0.8849, 0.8533, 0.9824], ["O", 0.2179, 0.9345, 0.6338], ["O", 0.1489, 0.853, 0.9291], ["O", 0.2865, 0.0805, 0.9475], ["O", 0.8893, 0.2201, 0.8205], ["O", 0.0454, 0.1535, 0.9608], ["Al", 0.2215, 0.1177, 0.5323], ["O", 0.4202, 0.9173, 0.8994], ["O", 0.8706, 0.7016, 0.5963], ["O", 0.3462, 0.3047, 0.8076], ["O", 0.5958, 0.8759, 0.8203], ["O", 0.6155, 0.1294, 0.7666], ["O", 0.079, 0.5004, 0.7942], ["O", 0.6488, 0.9394, 0.728], ["O", 0.2402, 0.2129, 0.6824], ["Al", 0.4465, 0.0727, 0.5887], ["Al", 0.5719, 0.4001, 0.7051], ["O", 0.8798, 0.4633, 0.6747], ["Al", 0.6257, 0.0901, 0.5203], ["O", 0.8632, 0.3754, 0.4842], ["O", 0.4713, 0.2781, 0.705], ["O", 0.3234, 0.6735, 0.698], ["Al", 0.8619, 0.6051, 0.8763], ["O", 0.5898, 0.043, 0.8862], ["O", 0.7788, 0.9835, 0.6365], ["O", 0.3617, 0.8492, 0.9766], ["Hf", 0.6001, 0.6934, 0.8125], ["Hf", 0.6243, 0.7729, 0.7097], ["O", 0.127, 0.2876, 0.8082], ["O", 0.6833, 0.8081, 0.9076], ["O", 0.9706, 0.6675, 0.7242], ["O", 0.5062, 0.8002, 0.6641], ["O", 0.3683, 0.1761, 0.8796], ["O", 0.1467, 0.1364, 0.8811], ["O", 0.911, 0.2471, 0.6595], ["O", 0.066, 0.7951, 0.7842], ["O", 0.3409, 0.0285, 0.7989], ["Hf", 0.3763, 0.5968, 0.7552], ["Hf", 0.3077, 0.7798, 0.9056], ["O", 0.1065, 0.0967, 0.5681], ["O", 0.4633, 0.7129, 0.5491], ["O", 0.8503, 0.4303, 0.7885], ["Al", 0.9974, 0.6363, 0.5719], ["Al", 0.4038, 0.5877, 0.6584], ["Hf", 0.6011, 0.6216, 0.9133], ["Hf", 0.6315, 0.6471, 0.5445], ["Hf", 0.7995, 0.3073, 0.5441], ["Al", 0.8221, 0.8673, 0.9269], ["O", 0.6186, 0.3231, 0.8257], ["O", 0.416, 0.3511, 0.5805], ["O", 0.8862, 0.3675, 0.9746], ["O", 0.3095, 0.1367, 0.5894], ["Hf", 0.3196, 0.853, 0.678], ["O", 0.5321, 0.1502, 0.9532], ["Hf", 0.8813, 0.0709, 0.6816], ["Hf", 0.1774, 0.128, 0.632], ["Hf", 0.9406, 0.0592, 0.7839], ["O", 0.2785, 0.7236, 0.7796]]}, "structure_after_r2scan": {"lattice_angstrom": [[11.347, 0.0, 0.0], [0.0, 11.347, 0.0], [0.0, 0.0, 31.26]], "sites_fractional": [["Al", 0.0203, 0.0229, 0.4579], ["Ga", 0.2253, 0.233, 0.4524], ["Al", 0.9588, 0.492, 0.4749], ["Ga", 0.2662, 0.7569, 0.4441], ["Al", 0.4933, 0.9729, 0.4369], ["Ga", 0.7707, 0.2661, 0.4466], ["Al", 0.5214, 0.497, 0.4575], ["Ga", 0.726, 0.7325, 0.4583], ["As", 0.112, 0.3866, 0.4173], ["As", 0.375, 0.132, 0.4076], ["As", 0.1188, 0.877, 0.4098], ["As", 0.38, 0.6063, 0.409], ["As", 0.6301, 0.3782, 0.406], ["As", 0.8868, 0.1258, 0.4074], ["As", 0.6429, 0.8638, 0.4023], ["As", 0.8757, 0.622, 0.4168], ["Al", 0.0056, 0.2577, 0.3642], ["Ga", 0.2486, 0.9996, 0.3633], ["Al", 0.9962, 0.7475, 0.3657], ["Ga", 0.2445, 0.4933, 0.3651], ["Al", 0.5015, 0.2529, 0.3624], ["Ga", 0.7592, 0.0052, 0.3617], ["Al", 0.4977, 0.7428, 0.3631], ["Ga", 0.7556, 0.5058, 0.3636], ["As", 0.1246, 0.125, 0.3176], ["As", 0.3754, 0.375, 0.3176], ["As", 0.1246, 0.625, 0.3176], ["As", 0.3754, 0.875, 0.3176], ["As", 0.6246, 0.125, 0.3176], ["As", 0.8754, 0.375, 0.3176], ["As", 0.6246, 0.625, 0.3176], ["As", 0.8754, 0.875, 0.3176], ["Al", 0.0, 0.0, 0.2723], ["Ga", 0.25, 0.25, 0.2723], ["Al", 0.0, 0.5, 0.2723], ["Ga", 0.25, 0.75, 0.2723], ["Al", 0.5, 0.0, 0.2723], ["Ga", 0.75, 0.25, 0.2723], ["Al", 0.5, 0.5, 0.2723], ["Ga", 0.75, 0.75, 0.2723], ["As", 0.1246, 0.375, 0.2269], ["As", 0.3754, 0.125, 0.2269], ["As", 0.1246, 0.875, 0.2269], ["As", 0.3754, 0.625, 0.2269], ["As", 0.6246, 0.375, 0.2269], ["As", 0.8754, 0.125, 0.2269], ["As", 0.6246, 0.875, 0.2269], ["As", 0.8754, 0.625, 0.2269], ["Al", 0.0, 0.25, 0.1815], ["Ga", 0.25, 0.0, 0.1815], ["Al", 0.0, 0.75, 0.1815], ["Ga", 0.25, 0.5, 0.1815], ["Al", 0.5, 0.25, 0.1815], ["Ga", 0.75, 0.0, 0.1815], ["Al", 0.5, 0.75, 0.1815], ["Ga", 0.75, 0.5, 0.1815], ["As", 0.1246, 0.125, 0.1361], ["As", 0.3754, 0.375, 0.1361], ["As", 0.1246, 0.625, 0.1361], ["As", 0.3754, 0.875, 0.1361], ["As", 0.6246, 0.125, 0.1361], ["As", 0.8754, 0.375, 0.1361], ["As", 0.6246, 0.625, 0.1361], ["As", 0.8754, 0.875, 0.1361], ["Al", 0.001, 0.0043, 0.0908], ["Ga", 0.246, 0.2558, 0.0871], ["Al", 0.0032, 0.4952, 0.0892], ["Ga", 0.2436, 0.7579, 0.0922], ["Al", 0.5013, 0.0019, 0.0909], ["Ga", 0.7464, 0.2507, 0.0904], ["Al", 0.4984, 0.4975, 0.0882], ["Ga", 0.7423, 0.751, 0.0915], ["As", 0.1245, 0.3853, 0.0358], ["As", 0.3804, 0.1272, 0.045], ["As", 0.1263, 0.8865, 0.0438], ["As", 0.3634, 0.6313, 0.0486], ["As", 0.6213, 0.3655, 0.0407], ["As", 0.8766, 0.1289, 0.0461], ["As", 0.6185, 0.873, 0.0444], ["As", 0.8659, 0.6191, 0.0481], ["Al", 0.9823, 0.2571, 0.9948], ["Ga", 0.2875, 0.9823, 0.9979], ["Al", 0.9829, 0.7573, 0.0087], ["Ga", 0.2132, 0.5721, 0.996], ["Al", 0.4837, 0.252, 0.9917], ["Ga", 0.7781, 0.9729, 0.0065], ["Al", 0.4688, 0.7625, 0.0013], ["Ga", 0.7691, 0.4771, 0.0007], ["O", 0.2963, 0.9885, 0.5192], ["O", 0.4897, 0.526, 0.7044], ["O", 0.2363, 0.5081, 0.566], ["O", 0.648, 0.3894, 0.6567], ["Al", 0.5635, 0.8819, 0.8769], ["Hf", 0.9672, 0.366, 0.8263], ["O", 0.0293, 0.5528, 0.6216], ["O", 0.1865, 0.8723, 0.7211], ["O", 0.1069, 0.0328, 0.8013], ["O", 0.4049, 0.9854, 0.6986], ["O", 0.1391, 0.6456, 0.8846], ["O", 0.5057, 0.5299, 0.7983], ["Al", 0.3499, 0.4495, 0.931], ["O", 0.404, 0.3673, 0.973], ["O", 0.2404, 0.8134, 0.847], ["O", 0.5492, 0.9759, 0.4899], ["O", 0.0228, 0.035, 0.6482], ["O", 0.2821, 0.5202, 0.8155], ["Hf", 0.5373, 0.0952, 0.701], ["O", 0.4952, 0.1523, 0.5418], ["O", 0.3225, 0.4377, 0.6515], ["Al", 0.2456, 0.2079, 0.9151], ["O", 0.9498, 0.9147, 0.5817], ["O", 0.707, 0.6062, 0.8576], ["Hf", 0.2202, 0.8923, 0.7868], ["O", 0.011, 0.7921, 0.6641], ["Al", 0.9653, 0.0435, 0.5493], ["O", 0.6714, 0.4727, 0.5547], ["O", 0.6744, 0.2509, 0.589], ["O", 0.7435, 0.0028, 0.9499], ["Al", 0.211, 0.4, 0.7889], ["Hf", 0.5719, 0.4051, 0.6003], ["O", 0.9423, 0.9491, 0.7284], ["O", 0.9272, 0.9511, 0.8993], ["Hf", 0.2468, 0.1494, 0.8244], ["O", 0.281, 0.2475, 0.5099], ["Hf", 0.9026, 0.64, 0.6606], ["Hf", 0.7273, 0.2535, 0.7843], ["O", 0.51, 0.5656, 0.6154], ["O", 0.4489, 0.9116, 0.5802], ["O", 0.742, 0.2447, 0.9129], ["O", 0.5322, 0.0887, 0.6327], ["Hf", 0.4088, 0.87, 0.515], ["O", 0.7902, 0.9893, 0.8044], ["Al", 0.6838, 0.1059, 0.616], ["O", 0.3962, 0.8594, 0.4491], ["Hf", 0.459, 0.3965, 0.8357], ["Al", 0.0559, 0.7156, 0.9232], ["O", 0.1438, 0.3066, 0.6106], ["O", 0.3385, 0.7135, 0.6195], ["O", 0.2737, 0.4263, 0.7372], ["Al", 0.4381, 0.067, 0.9109], ["Al", 0.488, 0.7714, 0.6057], ["O", 0.1063, 0.7427, 0.5809], ["Hf", 0.2596, 0.6724, 0.5629], ["O", 0.0755, 0.6636, 0.9767], ["O", 0.7385, 0.7669, 0.5187], ["O", 0.5431, 0.6723, 0.9665], ["O", 0.939, 0.6373, 0.8301], ["Hf", 0.0682, 0.0178, 0.921], ["Al", 0.6677, 0.1174, 0.9237], ["O", 0.745, 0.6926, 0.6776], ["O", 0.4777, 0.398, 0.4955], ["O", 0.8804, 0.166, 0.5598], ["Al", 0.2716, 0.3924, 0.5999], ["Al", 0.4219, 0.2871, 0.5268], ["O", 0.2701, 0.7447, 0.5044], ["O", 0.726, 0.5034, 0.9405], ["O", 0.3003, 0.5962, 0.9439], ["O", 0.4735, 0.4761, 0.8945], ["O", 0.8606, 0.1617, 0.7399], ["O", 0.6082, 0.6159, 0.4784], ["Hf", 0.1407, 0.6535, 0.8207], ["O", 0.706, 0.1618, 0.674], ["O", 0.7284, 0.6823, 0.7693], ["O", 0.1292, 0.1181, 0.4777], ["O", 0.6867, 0.0156, 0.5638], ["O", 0.6405, 0.76, 0.5937], ["O", 0.8968, 0.4435, 0.8819], ["Al", 0.0333, 0.8148, 0.7234], ["O", 0.7004, 0.1999, 0.4955], ["Hf", 0.7805, 0.8619, 0.5803], ["Hf", 0.8804, 0.5954, 0.7732], ["O", 0.9364, 0.9815, 0.5], ["O", 0.501, 0.7216, 0.7563], ["Hf", 0.9866, 0.3812, 0.6272], ["Al", 0.0636, 0.8734, 0.6193], ["O", 0.4888, 0.7142, 0.8712], ["Al", 0.3146, 0.3298, 0.695], ["Al", 0.8091, 0.3743, 0.9233], ["Al", 0.6509, 0.9758, 0.7827], ["O", 0.9944, 0.5742, 0.5194], ["O", 0.9023, 0.7105, 0.9128], ["O", 0.8973, 0.4063, 0.5773], ["O", 0.2388, 0.3582, 0.9106], ["Al", 0.7787, 0.321, 0.6811], ["O", 0.6936, 0.3473, 0.7312], ["O", 0.8818, 0.8509, 0.9813], ["O", 0.2119, 0.9276, 0.6322], ["O", 0.1453, 0.8501, 0.9273], ["O", 0.2855, 0.0775, 0.9461], ["O", 0.8816, 0.2147, 0.8196], ["O", 0.042, 0.1522, 0.9601], ["Al", 0.218, 0.1137, 0.5314], ["O", 0.4149, 0.9138, 0.8979], ["O", 0.8658, 0.6956, 0.5957], ["O", 0.3373, 0.2984, 0.8052], ["O", 0.5889, 0.8698, 0.8193], ["O", 0.609, 0.1226, 0.7654], ["O", 0.0695, 0.4942, 0.792], ["O", 0.641, 0.9315, 0.7269], ["O", 0.2318, 0.2078, 0.6813], ["Al", 0.4422, 0.0661, 0.5874], ["Al", 0.5653, 0.3931, 0.7042], ["O", 0.8738, 0.4581, 0.6746], ["Al", 0.6218, 0.0856, 0.5195], ["O", 0.8604, 0.3714, 0.4834], ["O", 0.4641, 0.2718, 0.7037], ["O", 0.3175, 0.6665, 0.6967], ["Al", 0.8557, 0.6017, 0.8755], ["O", 0.5849, 0.0391, 0.8851], ["O", 0.7746, 0.9785, 0.6356], ["O", 0.359, 0.8461, 0.9753], ["Hf", 0.5913, 0.6866, 0.8119], ["Hf", 0.6179, 0.764, 0.7096], ["O", 0.1179, 0.2817, 0.8073], ["O", 0.6786, 0.805, 0.9063], ["O", 0.9628, 0.6634, 0.7236], ["O", 0.5011, 0.7919, 0.6634], ["O", 0.3641, 0.1716, 0.8776], ["O", 0.1421, 0.1305, 0.8802], ["O", 0.9054, 0.2424, 0.6589], ["O", 0.0592, 0.79, 0.7834], ["O", 0.3343, 0.0225, 0.7974], ["Hf", 0.3678, 0.5901, 0.7542], ["Hf", 0.305, 0.7743, 0.905], ["O", 0.1019, 0.0915, 0.5666], ["O", 0.4586, 0.7067, 0.5481], ["O", 0.8422, 0.4245, 0.7873], ["Al", 0.9929, 0.6295, 0.5716], ["Al", 0.3987, 0.5815, 0.6575], ["Hf", 0.5959, 0.6163, 0.9128], ["Hf", 0.6267, 0.642, 0.5438], ["Hf", 0.7957, 0.3024, 0.5433], ["Al", 0.8171, 0.8642, 0.9258], ["O", 0.607, 0.3176, 0.8236], ["O", 0.4123, 0.346, 0.5798], ["O", 0.8821, 0.3645, 0.9742], ["O", 0.3051, 0.13, 0.5887], ["Hf", 0.3132, 0.8457, 0.6765], ["O", 0.528, 0.1484, 0.9517], ["Hf", 0.8763, 0.0659, 0.6808], ["Hf", 0.1717, 0.1219, 0.6306], ["Hf", 0.9338, 0.0534, 0.7832], ["O", 0.2691, 0.7154, 0.7778]]}, "definitions": "The barrier for holes is the channel's valence edge less the insulator's, and that for electrons is the insulator's conduction edge less the channel's. By our own rule, the glass's valence edge passes over one filled level for every 20 anions, which in oxides usually puts it 0.2 to 0.7 eV under the highest, and with nitrogen can put it further. Its conduction edge passes over up to as many empty levels that are spread over fewer than ten atoms.", "run_times": ["r²SCAN and HSE06 on the channel's crystal in our DFT code (8 atoms): 41 s on 16 vCPUs (AMD EPYC).", "melt, quench and vibrations of the glass with PET-MAD, 6 runs (110 atoms): 1,183 to 3,055 s each on 4 vCPUs (AMD EPYC, Intel Xeon).", "r²SCAN relaxation of the glass in our DFT code, 6 runs (110 atoms): 103 to 421 s each on 16 vCPUs (AMD EPYC, Intel Xeon).", "levels of the glass in our DFT code, once with HSE06 and twice with dielectric-dependent PBE0, 6 runs (110 atoms): 289 to 497 s each on 16 vCPUs (AMD EPYC).", "melt and quench of the insulator on the channel with PET-MAD, 10 runs (243 atoms): 685 to 2,517 s each on 16 vCPUs (AMD EPYC, Intel Xeon).", "r²SCAN relaxation of the stack in our DFT code, 10 runs (243 atoms): 217 to 329 s each on 16 vCPUs (AMD EPYC)."]}